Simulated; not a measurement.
{"formula": "CoAl6Si2", "space_group": "P-62m", "property": "plasma frequency and Fermi velocity", "method": {"name": "r²SCAN", "program": "The DFT code and BoltzTraP2 26.3.1", "known_error": "In our tests on 28 metals, its plasma frequencies missed the measured ones by 13% in the median and were mostly too high, most of all in the magnets Fe and FeSn, at 1.7 and 2.6 times the measured."}, "notes": ["BoltzTraP2 interpolated the bands from 140 irreducible k-points. The sums over the Fermi surface are at 300 K, without spin–orbit coupling. The plasma frequency is Drude's, unscreened. All electrons are taken to have one mean free path λ, which isn't calculated. Correlations that make electrons heavier are left out.", "The remaining notes are on the crystal's structure and ground state.", "r²SCAN puts the magnetic metals Cr, Fe and Co too low in energy beside many of their compounds, so one that has been made can seem unstable, most of all where that element is among its competing phases."], "values": {"plasma_frequency_eV": 5.11, "rms_fermi_velocity_1e5_m_per_s": 9.34, "resistivity_times_mean_free_path_1e-16_ohm_m2": 18.2, "lowest_plasma_frequency_eV": 3.94, "highest_plasma_frequency_eV": 6.88, "resistivity_times_mean_free_path_along_best_axis_1e-16_ohm_m2": 10.5, "resistivity_times_mean_free_path_along_worst_axis_1e-16_ohm_m2": 28.4}, "structure": {"cell": {"a": 6.548, "c": 3.662}, "sites": [["Co", "1a", 0, 0, 0], ["Al", "3f", 0.3744, 0, 0], ["Al", "3g", 0.755, 0, 0.5], ["Si", "2d", "1/3", "2/3", 0.5]], "relaxed_in": "r²SCAN", "starting_structure": "a calculated one from the Alexandria database"}, "ground_state": {"method": "r²SCAN", "program": "dft", "energy_above_hull_meV_per_atom": 73, "magnetic_order": "none"}, "notes_on_the_results": {"notes": ["The plasma frequency is 3.94 eV in the ab plane and 6.88 along c, with a root mean square of 5.11.", "The resistivity times λ is 28.4 × 10⁻¹⁶ Ω m² in the ab plane and 10.5 along c, with a harmonic mean of 18.2."]}, "run_times": {"this_property": ["r²SCAN single point with band energies, 2 runs (9 atoms, 396 k-points): 11 s (bands at 56 k-points) and 16 s (bands at 140 k-points) on 4 vCPUs (AMD EPYC).", "r²SCAN single point with band energies (9 atoms, 396 k-points, bands at 320 k-points): 11 s on 16 vCPUs (AMD EPYC).", "BoltzTraP2, band interpolation and Boltzmann transport, 2 runs (9 atoms, 7 bands): 15 s (56 irreducible k-points) and 15 s (140 irreducible k-points) on 4 vCPUs (AMD EPYC).", "Together these used 6.7 vCPU-minutes."]}}